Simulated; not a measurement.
{"formula": "MgCdTe2", "space_group": "Pmc2_1", "property": "quasiparticle band gap", "method": {"name": "G₀W₀ from r²SCAN, without phonons or spin–orbit coupling, but for the values that name the coupling", "program": "dft", "known_error": "In our tests on 16 semiconductors with heavy atoms, none an oxide, G₀W₀ from r²SCAN missed the measured band gap by 0.2 eV on average without spin–orbit coupling, and by 0.13 with it."}, "notes": ["For the gap with spin–orbit coupling, each band edge is moved as the coupling moves it in r²SCAN.", "The DFT code gives the quasiparticle levels, and our own scripts extrapolate them in plane waves and k-points and interpolate them onto a denser mesh of k-points."], "structure": {"cell": {"a": 4.588, "b": 7.908, "c": 7.498}, "sites": [["Mg", "2a", 0, 0.1665, 0], ["Cd", "2b", 0.5, 0.3332, 0.4986], ["Te", "2a", 0, 0.1639, 0.6283], ["Te", "2b", 0.5, 0.3293, 0.1211]], "relaxed_in": "r²SCAN+rVV10", "starting_structure": "a calculated one from the Alexandria database"}, "values": {"band_gap_eV": 2.89, "gap_type": "direct", "valence_top_at": "Γ", "conduction_bottom_at": "Γ", "least_direct_gap_eV": 2.89, "numerical_error_eV": 0.06, "quasiparticle_weight_at_valence_top": 0.78, "quasiparticle_weight_at_conduction_bottom": 0.8, "gap_between_the_same_states_in_r²SCAN_eV": 2.12, "gap_between_the_same_states_with_bare_exchange_eV": 7.7, "band_gap_with_spin_orbit_eV": 2.64, "least_direct_gap_with_spin_orbit_eV": 2.64}, "ground_state": {"method": "r²SCAN+rVV10", "program": "dft", "energy_above_hull_meV_per_atom": 4, "band_gap_eV": 2.07, "band_gap_with_spin_orbit_eV": 1.82, "magnetic_order": "none"}, "notes_on_the_results": {"notes": ["G₀W₀ starts from r²SCAN without rVV10, whose gap on this structure is 2.12 eV.", "On 18 k-points, with the screening and the empty bands cut off at 100 eV, G₀W₀'s gap is an unconverged 2.79 eV. Extrapolating the mesh, from 12 and 18 points, changes that by +0.03 eV. Extrapolating the basis, by runs with harder PAW files and cutoffs of up to 260 eV on a coarser mesh, and by a remainder that is fitted to higher cutoffs in small cells, changes it by +0.07 eV. The numerical error is about ±0.06 eV, mostly from the basis."]}, "run_times": {"this_property": ["G₀W₀@r²SCAN quasiparticle energies with their ground state, 5 runs (8 atoms): from 13 s (2 k-points, 680 bands, 100 eV screening cutoff) to 2.1 min (12 k-points, 680 bands, 100 eV screening cutoff) on 4 vCPUs (AMD EPYC), summing to 5.1 min.", "G₀W₀@r²SCAN quasiparticle energies with their ground state (8 atoms, 2 k-points, 2,652 bands, 260 eV screening cutoff): 45 s on 16 vCPUs (AMD EPYC).", "r²SCAN+rVV10 single point with band energies (8 atoms, 45 k-points, bands at 9 k-points): 12 s on 4 vCPUs (AMD EPYC).", "r²SCAN single point, 2 runs (8 atoms): 8 s (45 k-points) and 16 s (144 k-points) on 4 vCPUs (AMD EPYC).", "r²SCAN single point with band energies, 2 runs (8 atoms, 45 k-points): 9 s (bands at 4 k-points) and 16 s (bands at 48 k-points) on 4 vCPUs (AMD EPYC).", "r²SCAN+SOC single point with band energies (8 atoms, 45 k-points, with a search for the band edges over many further k-points): 14 s on 16 vCPUs (AMD EPYC).", "Together these used 40 vCPU-minutes."]}}